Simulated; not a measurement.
{"formula": "FeTe2", "space_group": "C2/m", "property": "electric field gradients and quadrupole couplings", "method": {"name": "r²SCAN", "program": "dft", "known_error": "In our tests on 74 crystals, none a known magnet or with a U, 83 quadrupole couplings lay typically 10% from the measured ones, but small ones can be far off, and in four salts with nearly degenerate d orbitals Fe's Mössbauer splittings were mostly 1.6 to 3 times too large."}, "notes": ["The gradients are for atoms at rest. Vzz is the tensor's principal value of largest size. A site's number counts its element's sites in the structure's order.", "Spin–orbit coupling is left out, which can move the gradients at and beside Te. In our tests it moved some heavy elements' by next to nothing, and Bi's in Bi₂Se₃ by over half.", "The gradients are those of the magnetic state, whose order, uneven filling of the orbitals or slight distortion can give a site a gradient or an asymmetry that the structure's symmetry forbids. Where it makes a site's atoms differ, the largest is given.", "The remaining notes are on the crystal's structure and ground state.", "r²SCAN can give a metal moments that are too large, or that the real one lacks, and can choose the wrong order."], "caution": "Some of these results are doubtful; see the notes after them.", "structure": {"cell": {"a": 20.41, "b": 3.938, "c": 5.691, "beta": 93.84}, "sites": [["Fe", "2a", 0, 0, 0], ["Fe", "4i", 0.3424, 0, 0.4557], ["Te", "4i", 0.1207, 0, 0.8375], ["Te", "4i", 0.2086, 0, 0.2816], ["Te", "4i", 0.4571, 0, 0.691]], "relaxed_in": "r²SCAN", "starting_structure": "a calculated one from the Alexandria database"}, "values": {"sites": {"Fe1": {"Vzz_1e21_V_per_m2": 7.63, "asymmetry": 0.88, "Vzz_axis": "along b"}, "Fe2": {"Vzz_1e21_V_per_m2": 8.25, "asymmetry": 0.27, "Vzz_axis": "along b"}, "Te1": {"Vzz_1e21_V_per_m2": 33.1, "asymmetry": 0.23}, "Te2": {"Vzz_1e21_V_per_m2": 44.6, "asymmetry": 0.29}, "Te3": {"Vzz_1e21_V_per_m2": 42.5, "asymmetry": 0.07}}}, "ground_state": {"method": "r²SCAN", "program": "dft", "energy_above_hull_meV_per_atom": 55, "magnetic_order": "antiferromagnetic"}, "notes_on_the_results": {"notes": ["By Löwdin's projections, Fe1's d orbitals hold 6.59 electrons, and dxy + dx²−y² − (dxz + dyz)/2 − dz² is +0.35, with z along the axis of Vzz; Fe2's d orbitals hold 6.60 electrons, and dxy + dx²−y² − (dxz + dyz)/2 − dz² is +0.41, with z along the axis of Vzz. These counts move charge from anions to cations, so they compare only between sites with like neighbours, and to about 0.03 electron. A positive imbalance makes Vzz more positive, but uneven p orbitals, which aren't counted, often outweigh it.", "At Te1, Te2 and Te3, a coarser mesh of k-points may change the gradient by up to a quarter, or by 0.04 × 10²¹ V/m² where it is small.", "Where the asymmetry is near 1, Vzz's sign and axis say little.", "The remaining notes are on the crystal's structure and ground state.", "Another structure of this formula, one from the Materials Project in space group Pnnm, lies 30 meV per atom below the crystal."]}, "run_times": {"this_property": ["r²SCAN single point with electric field gradients, 2 runs (18 atoms, spin-polarised): 1.8 min (196 k-points) and 3.2 min (420 k-points) on 16 vCPUs (Intel Xeon).", "r²SCAN single point (18 atoms, 196 k-points, spin-polarised): 3.5 min on 16 vCPUs (Intel Xeon).", "Together these used 2.3 vCPU-hours."]}}